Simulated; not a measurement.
{"formula": "Ti3RhPtIn3", "space_group": "P-6", "property": "plasma frequency and Fermi velocity", "method": {"name": "r²SCAN", "program": "The DFT code and BoltzTraP2 26.3.1", "known_error": "In our tests on 28 metals, its plasma frequencies missed the measured ones by 13% in the median and were mostly too high, most of all in the magnets Fe and FeSn, at 1.7 and 2.6 times the measured."}, "notes": ["BoltzTraP2 interpolated the bands from 1040 irreducible k-points. The sums over the Fermi surface are at 300 K, without spin–orbit coupling. The plasma frequency is Drude's, unscreened. All electrons are taken to have one mean free path λ, which isn't calculated. Correlations that make electrons heavier are left out.", "These are the figures of the magnetic order that is given, and can change much with that order."], "caution": "The crystal's structure or ground state is in some doubt; see the notes after the results.", "values": {"plasma_frequency_eV": 2.43, "rms_fermi_velocity_1e5_m_per_s": 2.89, "resistivity_times_mean_free_path_1e-16_ohm_m2": 27.6, "lowest_plasma_frequency_eV": 1.69, "highest_plasma_frequency_eV": 3.46, "resistivity_times_mean_free_path_along_best_axis_1e-16_ohm_m2": 14.6, "resistivity_times_mean_free_path_along_worst_axis_1e-16_ohm_m2": 49.9, "spin_polarisation_of_current_percent": 3}, "structure": {"cell": {"a": 7.365, "c": 3.037}, "sites": [["Ti", "3j", 0.0754, 0.326, 0], ["Rh", "1b", 0, 0, 0.5], ["Pt", "1d", "1/3", "2/3", 0.5], ["In", "3k", 0.4294, 0.3332, 0.5]], "relaxed_in": "r²SCAN", "starting_structure": "a calculated one from the Open Quantum Materials Database"}, "ground_state": {"method": "r²SCAN", "program": "dft", "energy_above_hull_meV_per_atom": 2, "magnetic_order": "ferrimagnetic", "kind_of_order_is_decided_in_this_method": false}, "notes_on_the_results": {"notes": ["The plasma frequency is 1.69 eV in the ab plane and 3.46 along c, with a root mean square of 2.43.", "The resistivity times λ is 49.9 × 10⁻¹⁶ Ω m² in the ab plane and 14.6 along c, with a harmonic mean of 27.6.", "The mean plasma frequency is 1.69 eV for the spin of the positive moments and 1.75 eV for the spin of the negative moments, which add in squares. In these sums the two spins have 0.23 and 0.25 states per eV and atom, with root-mean-square velocities of 2.89 and 2.89 × 10⁵ m/s. With one relaxation time, the current's spin polarisation is 3%, in favour of the spin of the negative moments.", "The remaining notes are on the crystal's structure and ground state.", "DFT often gives a metal weak moments that the real one lacks, so this one's may not be real.", "In its magnetic order, a distortion strains the crystal by up to 0.4% and shifts atoms by up to 0.04 Å, which is averaged out in the structure that is given."]}, "run_times": {"this_property": ["r²SCAN single point with band energies, 6 runs (8 atoms, 768 k-points, spin-polarised): from 48 s (bands at 154 k-points) to 69 s (bands at 520 k-points) on 16 vCPUs (AMD EPYC), summing to 6.2 min.", "BoltzTraP2, band interpolation and Boltzmann transport, 3 runs (8 atoms, 10 bands): from 5 s (154 irreducible k-points) to 8 s (1,040 irreducible k-points) on 4 vCPUs (AMD EPYC), summing to 18 s.", "Together these used 1.7 vCPU-hours."]}}